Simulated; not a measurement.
{"title": "First ligand exchange, on hydroxylated anatase TiO₂(001), with 4.7 terminal OH per nm²: MgCp₂ binds at O–H and loses Cp as CpH", "sort": "first ligand exchange", "process": "Steps of this sort occur in a precursor's half-cycle of atomic layer deposition. These molecules and this surface are one of many combinations that were calculated for comparison, and need not be a working process.", "equation": "O–H* + MgCp₂ → O–Mg(C₅H₅)* + CpH", "notation": "A star marks what is bound to the surface. Cp is cyclopentadienyl.", "surface": "hydroxylated anatase TiO₂(001), with 4.7 terminal OH per nm²", "molecules": ["MgCp₂, bis(cyclopentadienyl)magnesium", "CpH, cyclopentadiene"], "series": [{"series": "on several surfaces: MgCp₂ binds at X–H and loses Cp as CpH", "what_changes": "the surface", "here": "hydroxylated anatase TiO₂(001), with 4.7 terminal OH per nm²"}], "method": {"slab": "The slab was cut from the bulk crystal, with 4 trilayers, of which the lowest 2 are held. Split water has opened every third row of its Ti–O–Ti bridges, at places that were sought with the learned potential PET-MAD and ranked in r²SCAN+rVV10. Its back has the same ending, which is held too. The cell has r²SCAN+rVV10's own lattice constants. The spacing of the opened rows is this cell's, and the slab leaves out the real clean face's reconstruction. One OH in six gives no hydrogen bond. For this record DFT relaxed all but the 63 held atoms of the slab's 126 (Ti₃₆H₁₂O₇₈), in a periodic cell of 11.33 by 11.33 Å at 90° (1.28 nm²) that is 30 Å high.", "dft": "Plane-wave PAW DFT in our DFT code, with a cutoff of 540 eV (around which the plane waves fade out), a 2×2 mesh of k-points shifted from Γ by 0.5 and 0.5 of a step, Gaussian smearing of 0.01 eV and a dipole correction. Each gas is one molecule in a box, at the same cutoff. Structures were converged on r²SCAN+rVV10's own forces, to 0.03 eV/Å unless a doubt says otherwise, by our optimiser, in which a learned potential only chooses the next point. Each energy is then a single point with a search for lower electronic states, magnetic ones included. The values in HSE06-D3(BJ), rev-vdW-DF2 and RPBE are such single points on r²SCAN+rVV10's structures, and not those methods' own minima or saddles. RPBE has no dispersion term, so can put a state that dispersion binds, as it does a large adsorbed molecule, far too high.", "search": "Paths were searched with the potential PET-MAD (PET-MAD-S 1.6, learned from r²SCAN without spin), with D3(BJ) added. From 26 choices of reacting atoms it relaxed 219 poses with the bonds half made, tried to climb from 32 of them to saddles, and drove the bonds from 20 other starts, and found 48 paths, repeats included. The choices were of these sorts: at an OH bonded to one Ti, with that group's own hydrogen; at an OH bonded to one Ti, with the proton of a neighbour, an OH bonded to one Ti; at an OH bonded to one Ti, with that group's own hydrogen, from a start that also touches an OH bonded to one Ti; at an OH bonded to one Ti, with that group's own hydrogen, from a start that also touches an O atom bonded to three Ti. A second learned potential made 192 further searches for saddles and relaxed 200 poses of the adsorbed gas. 10 of the lowest paths were then tried in DFT. Each saddle has a negative curvature in DFT, and was followed down on both sides. A lower path, or another reaction altogether, may exist. Any barrier between the gas and the path's start wasn't searched for in DFT.", "zero_point_terms": "They are harmonic, from the vibrations of 17 atoms at and around the reacting bonds, with all the others held. Each is for r²SCAN+rVV10's own states, and needn't suit a method whose value is between others. None is given for a value whose free molecule isn't wholly among those atoms.", "warnings": "The optimiser's points go through the program's interface for dynamics, which can warn of a trajectory's energy whenever the search jumps to an unrelated structure. A real change of electronic state at a given structure shows against its single point, and is then listed as a doubt."}, "known_errors": ["This sort of step missed our check against measurements. Against 4 measured apparent activation energies, of silanes with silica's OH and of water with Al–CH₃, with zero-point terms added, r²SCAN+rVV10 was off by 0.27 eV on average (31% of their mean size), and too low in 2. On the same structures the error was 0.26 eV (30%) in HSE06-D3(BJ), 0.28 eV (33%) in rev-vdW-DF2, 0.48 eV (56%) in RPBE. Of 5 differences over 0.3 eV between those cases, r²SCAN+rVV10 had the right sign in 3, and was off by 0.45 eV (55%) on average. One reference was measured in supercritical CO₂, and one is our slope through two measured rates. No barrier of a metal precursor, or on a nitride, was checked. As a rough test of energies, one molecule's ligand exchanges in r²SCAN+rVV10 released this share of a whole cycle's measured heat, which includes the film's condensation: 72% for Al₂O₃.", "In 97 random steps of this kind, searched with one potential, a second search with twice the tries found a path more than 0.1 eV lower, or one with no barrier, in 16, where barriers averaged 0.9 eV. Three slower ones hadn't ended, and neither search can find a mechanism that wasn't among its routes.", "On our structures, mostly of non-metals, VASP's single points repeated 133 of r²SCAN+rVV10's barriers to 0.008 eV on average (1% of their mean size), and 159 reaction energies to 0.012 eV (1%). A finer k-mesh moved such values by under 0.01 eV on average (under 1%), and by 0.17 eV at most.", "Energies are electronic ones, extrapolated to no smearing, with no zero-point, thermal or entropy terms and no spin–orbit coupling. They hold for this slab and coverage, and the slab's size wasn't varied for this case."], "doubts": ["Some of these results are doubtful; see the notes after them."], "reacting_bonds": {"site_and_mechanism": "at an OH bonded to one Ti, with the proton of a neighbour, an OH bonded to one Ti", "bonds_to_form": ["H125–C128", "Mg127–O119"], "bonds_to_break": ["O118–H125"], "bonds_free_to_break_or_stay": ["Mg127–C128", "Mg127–C129", "Mg127–C130", "Mg127–C131", "Mg127–C132"]}, "outcome": "Two saddles were found on the path. The path's largest rise is from the path's end to the products apart.", "values": [{"quantity": "barrier", "definition": "The energy of saddle 2 less that of intermediate 2. It's the path's largest rise from a minimum to a later saddle. In RPBE, another of the path's saddles or minima gives a larger value, which is the one given.", "eV": {"r²SCAN+rVV10": 0.4, "HSE06-D3(BJ)": 0.45, "rev-vdW-DF2": 0.34, "RPBE": 0.55}, "agreement": "The slab's 3 methods with dispersion span 0.11 eV, or 27% of r²SCAN+rVV10's value.", "zero_point_term_to_add_eV": {"r²SCAN+rVV10": -0.09}}, {"quantity": "saddle's energy from the gas", "definition": "The energy of saddle 1 less that of the reactants apart. It's negative where the saddle lies below the gas's level.", "eV": {"r²SCAN+rVV10": -0.49, "HSE06-D3(BJ)": -0.52, "rev-vdW-DF2": -0.36, "RPBE": 0.77}, "agreement": "The slab's 3 methods with dispersion agree on the sign, and span 0.16 eV, or 33% of r²SCAN+rVV10's value. RPBE, without dispersion, has the opposite sign to r²SCAN+rVV10."}, {"quantity": "reverse barrier", "definition": "The energy of saddle 1 less that of the path's end. It's the largest such rise on the way back from the path's end.", "eV": {"r²SCAN+rVV10": 0.59, "HSE06-D3(BJ)": 0.65, "rev-vdW-DF2": 0.67, "RPBE": 0.72}, "agreement": "The slab's 3 methods with dispersion span 0.08 eV, or 14% of r²SCAN+rVV10's value.", "zero_point_term_to_add_eV": {"r²SCAN+rVV10": -0.02}}, {"quantity": "largest rise", "definition": "Each method's own largest rise from one state to a later one, between the reactants and the products, among the states that it calculated. In r²SCAN+rVV10 it's from the path's end to the products apart.", "eV": {"r²SCAN+rVV10": 0.48, "HSE06-D3(BJ)": 0.45, "rev-vdW-DF2": 0.36, "RPBE": 0.77}, "agreement": "The slab's 3 methods with dispersion span 0.12 eV, or 25% of r²SCAN+rVV10's value.", "zero_point_term_to_add_eV": {"r²SCAN+rVV10": -0.04}}, {"quantity": "adsorption energy", "definition": "The energy of intermediate 2 less that of the reactants apart. It's negative where the gas binds, before it reacts. In that state a ligand has slipped on its centre (Mg127–C128, Mg127–C129 and Mg127–C132 parted). Only places near the reacting sites were searched.", "eV": {"r²SCAN+rVV10": -0.98, "HSE06-D3(BJ)": -1.1, "rev-vdW-DF2": -0.88, "RPBE": 0.32}, "agreement": "The slab's 3 methods with dispersion agree on the sign, and span 0.22 eV, or 22% of r²SCAN+rVV10's value. RPBE, without dispersion, has the opposite sign to r²SCAN+rVV10."}, {"quantity": "reaction energy", "definition": "The energy of the products apart less that of the reactants apart. It's negative where the step releases energy. The surface after was relaxed from this path's end, and may not be in its lowest form.", "eV": {"r²SCAN+rVV10": -0.61, "HSE06-D3(BJ)": -0.76, "rev-vdW-DF2": -0.67, "RPBE": -0.37}, "agreement": "The slab's 3 methods with dispersion agree on the sign, and span 0.15 eV, or 25% of r²SCAN+rVV10's value. RPBE, without dispersion, has the same sign as r²SCAN+rVV10."}, {"quantity": "reaction energy to the lowest product found", "definition": "The same equation's energy, to the lowest product of a separate search over sites and conformers, which a learned potential proposed and DFT relaxed. No path to that product was calculated. This case's series take this value. Its route or site, before it relaxed: at an OH bonded to one Ti, with that group's own hydrogen. In it O123 is bonded to Ti106 and Mg127; Mg127 is bonded to O123, O116, O117, C141, C142, C140, C138 and C139.", "eV": {"r²SCAN+rVV10": -1.18, "HSE06-D3(BJ)": -1.23, "rev-vdW-DF2": -1.14, "RPBE": -0.78}, "agreement": "The slab's 3 methods with dispersion agree on the sign, and span 0.09 eV, or 8% of r²SCAN+rVV10's value. RPBE, without dispersion, has the same sign as r²SCAN+rVV10."}, {"quantity": "reaction energy before anything leaves", "definition": "The energy of the path's end less that of the reactants apart.", "eV": {"r²SCAN+rVV10": -1.09, "HSE06-D3(BJ)": -1.17, "rev-vdW-DF2": -1.03, "RPBE": 0.04}, "agreement": "The slab's 3 methods with dispersion agree on the sign, and span 0.14 eV, or 13% of r²SCAN+rVV10's value. RPBE, without dispersion, has the opposite sign to r²SCAN+rVV10."}, {"quantity": "desorption energy of what leaves", "definition": "The energy of the products apart less that of the path's end. It includes the surface's relaxation afterwards, and no barrier to it was searched for.", "eV": {"r²SCAN+rVV10": 0.48, "HSE06-D3(BJ)": 0.41, "rev-vdW-DF2": 0.36, "RPBE": -0.41}, "agreement": "The slab's 3 methods with dispersion agree on the sign, and span 0.12 eV, or 25% of r²SCAN+rVV10's value. RPBE, without dispersion, has the opposite sign to r²SCAN+rVV10.", "zero_point_term_to_add_eV": {"r²SCAN+rVV10": -0.04}}], "rate_constants": {"about": "log₁₀ of rates in s⁻¹ over one saddle at one site, by harmonic transition-state theory. Each takes its method's energies, and r²SCAN+rVV10's quantum vibrations of the atoms that the zero-point terms cover, with those under 50 cm⁻¹ raised to that. The spread is that of the methods with dispersion. It isn't the whole error, since tunnelling, other paths, anharmonic motion and the other atoms' entropy are left out. None is given where a barrier is too low for the theory, or from a molecule that the method binds by under 3kT. They haven't been checked against measurements, and aren't rates of growth or etching.", "tables": [{"of": "From intermediate 2 over saddle 2. The molecule can desorb instead, so this doesn't rank gases by how readily they react. In RPBE another saddle or minimum gives a larger rise, so there the step is probably slower.", "rates": [{"celsius": 100, "log10_per_second": {"r²SCAN+rVV10": 8.7, "HSE06-D3(BJ)": 8.1, "rev-vdW-DF2": 9.5, "RPBE": null}, "spread_in_decades": 1.4}, {"celsius": 200, "log10_per_second": {"r²SCAN+rVV10": 9.6, "HSE06-D3(BJ)": 9.2, "rev-vdW-DF2": 10.3, "RPBE": null}, "spread_in_decades": 1.1}, {"celsius": 300, "log10_per_second": {"r²SCAN+rVV10": 10.2, "HSE06-D3(BJ)": 9.9, "rev-vdW-DF2": 10.8, "RPBE": null}, "spread_in_decades": 0.9}, {"celsius": 400, "log10_per_second": {"r²SCAN+rVV10": 10.7, "HSE06-D3(BJ)": 10.4, "rev-vdW-DF2": 11.2, "RPBE": null}, "spread_in_decades": 0.8}]}, {"of": "Backwards from the path's end over saddle 1. The molecule can desorb instead, so this doesn't rank gases by how readily they react.", "rates": [{"celsius": 100, "log10_per_second": {"r²SCAN+rVV10": 4.6, "HSE06-D3(BJ)": 3.8, "rev-vdW-DF2": 3.6, "RPBE": null}, "spread_in_decades": 1.0}, {"celsius": 200, "log10_per_second": {"r²SCAN+rVV10": 6.3, "HSE06-D3(BJ)": 5.7, "rev-vdW-DF2": 5.5, "RPBE": null}, "spread_in_decades": 0.8}, {"celsius": 300, "log10_per_second": {"r²SCAN+rVV10": 7.5, "HSE06-D3(BJ)": 6.9, "rev-vdW-DF2": 6.8, "RPBE": null}, "spread_in_decades": 0.7}, {"celsius": 400, "log10_per_second": {"r²SCAN+rVV10": 8.3, "HSE06-D3(BJ)": 7.8, "rev-vdW-DF2": 7.7, "RPBE": null}, "spread_in_decades": 0.6}]}]}, "notes": ["Where two minima follow each other on the path, the saddle between them wasn't located. They can differ in conformation or in bonding."], "states": {"about": "All of these are r²SCAN+rVV10's, unless a key names another method. An atom's number is its place in the cell, and a bonded neighbour is any atom within about 1.3 times the sum of the covalent radii, which at a saddle can be a mere contact. Energies count from the surface before the step, with any arriving gas far away. An imaginary wavenumber is from DFT's curvature along a direction that the optimiser's model gave, so its size is a lower limit. Stiff vibrations are the harmonic ones above 1300 cm⁻¹, of the atoms around the reacting bonds alone. Atoms' moments are Hirshfeld's. A slab's gap and edges are those of the whole thin slab at its k-points, surface states and underside included, so they aren't the material's own. Those points omit Γ, so they can overstate even the slab's gap, and serve only to compare states. Where a molecule has no bound empty level, its LUMO is a state of its box. The dipole is the whole cell's, and is positive where its positive end is on top.", "in_order": [{"state": "the surface before the step", "is": "a minimum", "lengths_Å": {"O118–H125": 0.97}, "stiff_vibrations_per_cm": [3107, 3618], "bonded_neighbours_Å": {"O118": "H125 0.97, Ti104 1.84", "O119": "H122 0.99, Ti108 1.75", "H125": "O118 0.97"}, "bader_charges_e": {"O118": -1.18, "O119": -1.13, "H125": 0.62}, "gap_eV": {"r²SCAN+rVV10": 3.1, "HSE06-D3(BJ)": 4.25}, "band_edges_from_the_vacuum_eV": {"r²SCAN+rVV10": {"highest_filled": -8.0, "lowest_empty": -4.9}, "HSE06-D3(BJ)": {"highest_filled": -8.79, "lowest_empty": -4.54}}, "dipole_e_Å": 0.01}, {"state": "the arriving gas", "is": "a molecule of MgC₁₀H₁₀", "lengths_Å": {"Mg127–C128": 2.32, "Mg127–C129": 2.32, "Mg127–C130": 2.32, "Mg127–C131": 2.32, "Mg127–C132": 2.32}, "bonded_neighbours_Å": {"Mg127": "10 C at 2.32 to 2.32", "C128": "H133 1.08, C132 1.42, C129 1.42, Mg127 2.32", "C129": "H134 1.08, C130 1.42, C128 1.42, Mg127 2.32", "C130": "H135 1.08, C131 1.42, C129 1.42, Mg127 2.32", "C131": "H136 1.08, C132 1.42, C130 1.42, Mg127 2.32", "C132": "H137 1.08, C131 1.42, C128 1.42, Mg127 2.32"}, "bader_charges_e": {"Mg127": 1.71, "C128": -0.2, "C129": -0.2, "C130": -0.2, "C131": -0.2, "C132": -0.2}, "homo_lumo_gap_eV": {"r²SCAN+rVV10": 5.27, "HSE06-D3(BJ)": 5.42}}, {"state": "the adsorbed complex", "is": "a minimum off the path, the lowest that was found with the gas whole, which may lie at another site", "energy_eV": -0.66, "lengths_Å": {"Mg127–C128": 2.31, "Mg127–C129": 2.32, "Mg127–C130": 2.32, "Mg127–C131": 2.32, "Mg127–C132": 2.31, "C139–H125": 2.25, "C138–H125": 2.45}, "bonded_neighbours_Å": {"H125": "O118 0.98", "Mg127": "10 C at 2.30 to 2.36", "C128": "H133 1.08, C129 1.42, C132 1.42, Mg127 2.31", "C129": "H134 1.08, C128 1.42, C130 1.42, Mg127 2.32", "C130": "H135 1.08, C131 1.42, C129 1.42, Mg127 2.32", "C131": "H136 1.08, C132 1.42, C130 1.42, Mg127 2.32", "C132": "H137 1.08, C131 1.42, C128 1.42, Mg127 2.31", "C138": "H143 1.08, C142 1.42, C139 1.42, Mg127 2.32", "C139": "H144 1.08, C140 1.42, C138 1.42, Mg127 2.30"}, "bader_charges_e": {"H125": 0.62, "Mg127": 1.71, "C128": -0.2, "C129": -0.2, "C130": -0.21, "C131": -0.2, "C132": -0.21, "C138": -0.22, "C139": -0.24, "sum over the atoms from the gas": 0.03}, "gap_eV": {"r²SCAN+rVV10": 0.85, "HSE06-D3(BJ)": 1.6}, "dipole_e_Å": 0.16}, {"state": "the path's start", "is": "a minimum", "energy_eV": -0.62, "lengths_Å": {"H125–C128": 3.68, "Mg127–O119": 2.16, "O118–H125": 0.98, "Mg127–C128": 2.39, "Mg127–C129": 2.4, "Mg127–C130": 2.46, "Mg127–C131": 2.49, "Mg127–C132": 2.44}}, {"state": "saddle 1", "is": "a saddle", "energy_eV": -0.49, "lengths_Å": {"H125–C128": 3.56, "Mg127–O119": 2.07, "O118–H125": 0.98, "Mg127–C128": 2.98, "Mg127–C129": 2.71, "Mg127–C130": 2.3, "Mg127–C131": 2.34, "Mg127–C132": 2.77}, "angles_deg": {"O118–H125–C128": 55, "Mg127–C128–H125": 84, "C128–Mg127–O119": 79, "C129–Mg127–O119": 82, "C130–Mg127–O119": 112, "C131–Mg127–O119": 128, "C132–Mg127–O119": 101}, "imaginary_wavenumber_per_cm": 50, "bonded_neighbours_Å": {"O118": "H125 0.98, Ti104 1.83", "O119": "H122 0.99, Ti108 1.87, Mg127 2.07", "H125": "O118 0.98", "Mg127": "O119 2.07, C130 2.30, C142 2.33, C131 2.34, C138 2.36, C141 2.41, C139 2.47, C140 2.51", "C128": "H133 1.08, C132 1.41, C129 1.41", "C129": "H134 1.08, C130 1.41, C128 1.41", "C130": "H135 1.08, C129 1.41, C131 1.43, Mg127 2.30", "C131": "H136 1.08, C132 1.41, C130 1.43, Mg127 2.34", "C132": "H137 1.08, C128 1.41, C131 1.41"}, "bader_charges_e": {"O118": -1.19, "O119": -1.3, "H125": 0.63, "Mg127": 1.73, "C128": -0.12, "C129": -0.11, "C130": -0.25, "C131": -0.21, "C132": -0.14}, "moments_muB": {"cell": 0.0}, "gap_eV": {"r²SCAN+rVV10": 0.01, "HSE06-D3(BJ)": 0.18}, "dipole_e_Å": -0.26}, {"state": "intermediate 1", "is": "a minimum", "energy_eV": -0.76, "lengths_Å": {"H125–C128": 4.68, "Mg127–O119": 2.11, "O118–H125": 0.98, "Mg127–C128": 4.2, "Mg127–C129": 3.48, "Mg127–C130": 2.4, "Mg127–C131": 2.76, "Mg127–C132": 3.85}, "other_bonds_since_the_reactants": "O116–Mg127 formed"}, {"state": "intermediate 2", "is": "a minimum", "energy_eV": -0.98, "lengths_Å": {"H125–C128": 2.38, "Mg127–O119": 2.11, "O118–H125": 1.03, "Mg127–C128": 4.26, "Mg127–C129": 3.71, "Mg127–C130": 2.59, "Mg127–C131": 2.6, "Mg127–C132": 3.72}, "bonded_neighbours_Å": {"O118": "H125 1.03, Ti104 1.79", "O119": "H122 1.01, Ti108 1.85, Mg127 2.11", "H125": "O118 1.03", "Mg127": "O116 2.11, O119 2.11, C142 2.37, C138 2.39, C141 2.40, C139 2.42, C140 2.43, C130 2.59, C131 2.60", "C128": "H133 1.08, C132 1.41, C129 1.41", "C129": "H134 1.08, C128 1.41, C130 1.43", "C130": "H135 1.08, C131 1.41, C129 1.43, Mg127 2.59", "C131": "H136 1.08, C130 1.41, C132 1.43, Mg127 2.60", "C132": "H137 1.08, C128 1.41, C131 1.43"}, "bader_charges_e": {"O118": -1.17, "O119": -1.28, "H125": 0.58, "Mg127": 1.74, "C128": -0.06, "C129": -0.15, "C130": -0.2, "C131": -0.19, "C132": -0.15}, "gap_eV": {"r²SCAN+rVV10": 0.43, "HSE06-D3(BJ)": 1.1}, "dipole_e_Å": -0.22, "other_bonds_since_the_reactants": "O116–Mg127 formed"}, {"state": "saddle 2", "is": "a saddle", "energy_eV": -0.58, "lengths_Å": {"H125–C128": 1.37, "Mg127–O119": 1.99, "O118–H125": 1.23, "Mg127–C128": 3.7, "Mg127–C129": 3.21, "Mg127–C130": 2.35, "Mg127–C131": 2.45, "Mg127–C132": 3.33}, "angles_deg": {"O118–H125–C128": 176, "Mg127–C128–H125": 71, "C128–Mg127–O119": 77, "C129–Mg127–O119": 84, "C130–Mg127–O119": 107, "C131–Mg127–O119": 111, "C132–Mg127–O119": 89}, "imaginary_wavenumber_per_cm": 811, "bonded_neighbours_Å": {"O118": "H125 1.23, Ti104 1.75", "O119": "H122 1.01, Ti108 1.87, Mg127 1.99", "H125": "O118 1.23, C128 1.37", "Mg127": "O119 1.99, C142 2.32, C138 2.33, C130 2.35, C141 2.35, C139 2.38, C140 2.39, C131 2.45", "C128": "H133 1.09, H125 1.37, C129 1.43, C132 1.44", "C129": "H134 1.08, C130 1.39, C128 1.43", "C130": "H135 1.08, C129 1.39, C131 1.45, Mg127 2.35", "C131": "H136 1.08, C132 1.38, C130 1.45, Mg127 2.45", "C132": "H137 1.08, C131 1.38, C128 1.44"}, "bader_charges_e": {"O118": -1.12, "O119": -1.32, "H125": 0.46, "Mg127": 1.73, "C128": -0.19, "C129": -0.04, "C130": -0.26, "C131": -0.22, "C132": -0.06}, "gap_eV": {"r²SCAN+rVV10": 0.86, "HSE06-D3(BJ)": 1.61}, "dipole_e_Å": 0.02}, {"state": "the path's end", "is": "a minimum", "energy_eV": -1.09, "lengths_Å": {"H125–C128": 1.09, "Mg127–O119": 1.95, "O118–H125": 2.33, "Mg127–C128": 3.28, "Mg127–C129": 2.93, "Mg127–C130": 2.5, "Mg127–C131": 2.55, "Mg127–C132": 3.0}, "bonded_neighbours_Å": {"O118": "Ti104 1.70", "O119": "H122 1.04, Ti108 1.89, Mg127 1.95", "H125": "C128 1.09", "Mg127": "O119 1.95, C142 2.31, C138 2.33, C141 2.33, C140 2.37, C139 2.37, C130 2.50, C131 2.55", "C128": "H125 1.09, H133 1.10, C132 1.49, C129 1.49", "C129": "H134 1.08, C130 1.36, C128 1.49", "C130": "H135 1.08, C129 1.36, C131 1.47, Mg127 2.50", "C131": "H136 1.08, C132 1.35, C130 1.47, Mg127 2.55", "C132": "H137 1.08, C131 1.35, C128 1.49"}, "bader_charges_e": {"O118": -1.09, "O119": -1.34, "H125": 0.11, "Mg127": 1.73, "C128": 0.0, "C129": -0.07, "C130": -0.18, "C131": -0.17, "C132": -0.05}, "gap_eV": {"r²SCAN+rVV10": 1.48, "HSE06-D3(BJ)": 2.28}, "dipole_e_Å": 0.62}, {"state": "the surface after the step", "is": "a minimum", "lengths_Å": {"Mg127–O119": 1.99}, "stiff_vibrations_per_cm": [2804], "bonded_neighbours_Å": {"O118": "Ti104 1.69", "O119": "H122 1.01, Ti108 1.87, Mg127 1.99", "Mg127": "O119 1.99, O112 2.05, C140 2.27, C139 2.28, C141 2.29, C138 2.32, C142 2.33"}, "bader_charges_e": {"O118": -1.06, "O119": -1.31, "Mg127": 1.74}, "gap_eV": {"r²SCAN+rVV10": 1.37, "HSE06-D3(BJ)": 2.17}, "band_edges_from_the_vacuum_eV": {"r²SCAN+rVV10": {"highest_filled": -6.25, "lowest_empty": -4.88}, "HSE06-D3(BJ)": {"highest_filled": -6.7, "lowest_empty": -4.53}}, "dipole_e_Å": 0.02, "other_bonds_since_the_reactants": "O112–Mg127 formed"}, {"state": "the leaving gas", "is": "a molecule of C₅H₆", "lengths_Å": {"H125–C128": 1.1}, "bonded_neighbours_Å": {"H125": "C128 1.10", "C128": "H125 1.10, H133 1.10, C129 1.50, C132 1.50", "C129": "H134 1.08, C130 1.35, C128 1.50", "C130": "H135 1.08, C129 1.35, C131 1.46", "C131": "H136 1.08, C132 1.35, C130 1.46", "C132": "H137 1.08, C131 1.35, C128 1.50"}, "bader_charges_e": {"H125": 0.03, "C128": 0.02, "C129": -0.05, "C130": -0.04, "C131": -0.04, "C132": -0.05}, "homo_lumo_gap_eV": {"r²SCAN+rVV10": 4.15, "HSE06-D3(BJ)": 5.0}}]}, "structures": {"about": "Positions in Å of the reacting groups and the atoms that hold them, with the vacuum along +z. The slab is periodic in its plane, so two bonded atoms may be printed a cell apart. The minima and saddles are r²SCAN+rVV10's.", "the path's start": "Ti104 7.53 1.42 15.43; Ti108 7.54 6.03 15.57; O118 7.05 2.71 16.64; O119 7.65 5.18 17.21; H122 7.50 4.20 17.13; H125 6.09 2.70 16.84; Mg127 8.45 5.53 19.19; C128 9.07 3.23 18.94; C129 7.87 3.25 19.70; C130 8.17 3.84 20.95; C131 9.55 4.17 20.96; C132 10.10 3.82 19.71; H133 9.14 2.87 17.92; H134 6.92 2.85 19.40; H135 7.48 3.99 21.76; H136 10.08 4.65 21.77; H137 11.12 3.98 19.41; C138 7.54 7.72 19.02; C139 7.50 7.41 20.39; C140 8.82 7.29 20.86; C141 9.70 7.51 19.77; C142 8.91 7.78 18.63; H143 6.69 7.89 18.38; H144 6.60 7.31 20.99; H145 9.12 7.05 21.88; H146 10.78 7.48 19.81; H147 9.30 7.99 17.65", "saddle 1": "Ti104 7.52 1.41 15.40; Ti108 7.56 6.00 15.58; O118 7.08 2.73 16.59; O119 7.77 5.16 17.24; H122 7.62 4.18 17.18; H125 6.12 2.74 16.82; Mg127 8.50 5.66 19.11; C128 8.81 2.70 19.15; C129 7.60 3.17 19.69; C130 7.91 4.10 20.70; C131 9.33 4.22 20.76; C132 9.88 3.36 19.79; H133 8.88 1.91 18.41; H134 6.61 2.83 19.42; H135 7.20 4.57 21.38; H136 9.89 4.80 21.48; H137 10.93 3.19 19.63; C138 7.73 7.89 18.98; C139 7.78 7.65 20.37; C140 9.13 7.46 20.74; C141 9.92 7.55 19.57; C142 9.06 7.83 18.48; H143 6.83 8.08 18.41; H144 6.93 7.64 21.05; H145 9.49 7.25 21.73; H146 11.00 7.45 19.51; H147 9.37 7.97 17.46", "saddle 2": "Ti104 7.55 1.37 15.47; Ti108 7.55 6.01 15.54; O118 7.70 2.54 16.77; O119 7.61 5.05 17.15; H122 7.61 4.05 17.00; H125 7.50 2.27 17.95; Mg127 7.97 5.56 19.05; C128 7.34 1.92 19.27; C129 6.37 2.87 19.72; C130 7.02 3.89 20.39; C131 8.44 3.58 20.41; C132 8.62 2.38 19.75; H133 7.12 0.88 19.05; H134 5.30 2.80 19.54; H135 6.54 4.70 20.94; H136 9.20 4.14 20.93; H137 9.56 1.86 19.62; C138 7.60 7.86 19.10; C139 7.43 7.42 20.44; C140 8.68 6.92 20.89; C141 9.61 7.05 19.83; C142 8.95 7.64 18.73; H143 6.83 8.30 18.48; H144 6.52 7.47 21.01; H145 8.88 6.51 21.87; H146 10.66 6.77 19.86; H147 9.40 7.86 17.77", "the path's end": "Ti104 7.59 1.39 15.47; Ti108 7.55 6.00 15.56; O118 7.92 2.63 16.60; O119 7.58 5.03 17.17; H122 7.71 4.01 16.98; H125 6.00 2.97 17.88; Mg127 7.78 5.67 19.01; C128 5.98 2.93 18.97; C129 5.38 4.12 19.64; C130 6.23 4.55 20.61; C131 7.44 3.71 20.59; C132 7.31 2.77 19.62; H133 5.35 2.05 19.17; H134 4.41 4.53 19.40; H135 6.04 5.34 21.32; H136 8.27 3.80 21.28; H137 8.02 2.01 19.35; C138 7.95 7.98 19.22; C139 7.75 7.49 20.53; C140 8.85 6.67 20.87; C141 9.75 6.66 19.77; C142 9.19 7.48 18.75; H143 7.29 8.65 18.68; H144 6.90 7.72 21.16; H145 9.00 6.17 21.81; H146 10.69 6.15 19.71; H147 9.64 7.67 17.79"}, "notes_on_the_results": {"doubts": ["This path's product lies 0.6 eV above the lowest that was found in r²SCAN+rVV10, so the rise to it is this path's alone, and the step's may be far lower.", "The single point of intermediate 1 has a force of 0.11 eV/Å, where the run that made its structure had 0.02. That run had no spin, and the single point has moments."]}, "run_times": ["search for the step's paths with the learned potential PET-MAD and D3(BJ) (147 atoms): 5,412 s on 16 vCPUs (Intel Xeon).", "first guesses at the step's saddles with the learned potential PET-MAD and D3(BJ) (147 atoms): 519 s on 16 vCPUs (Intel Xeon).", "searches for saddles and their ends with a learned potential, and not DFT, 3 runs (147 atoms): 44 to 484 s each on one shared H100.", "turning groups about their bonds, with no energies: 4 s on 4 vCPUs (Intel Xeon).", "relaxations with a learned potential, and not DFT, 2 runs (136 to 147 atoms): 49 to 52 s each on one shared H100.", "checks of the proposed structures with the learned potential PET-MAD and D3(BJ), 2 runs (147 atoms): 96 to 637 s each on 8 vCPUs (AMD EPYC, Intel Xeon).", "r²SCAN+rVV10 relaxation in our DFT code, with the learned potential PET-MAD choosing the steps, 13 runs (126 to 147 atoms): 88 to 1,040 s each on 16 vCPUs (AMD EPYC, Intel Xeon).", "r²SCAN+rVV10 single point in our DFT code, with a search for lower electronic states, 19 runs (126 to 147 atoms): 220 to 4,394 s each on 16 vCPUs (AMD EPYC, AMD EPYC 9755, Intel Xeon, Intel Xeon 6975P-C).", "r²SCAN+rVV10 relaxation of a molecule in our DFT code, with the learned potential PET-MAD choosing the steps, 3 runs (11 to 21 atoms): 18 to 37 s each on 8 vCPUs (AMD EPYC).", "r²SCAN+rVV10 single point of a molecule in our DFT code, with a search for lower electronic states, 3 runs (11 to 21 atoms): 28 to 53 s each on 8 vCPUs (AMD EPYC, AMD EPYC 9755).", "r²SCAN+rVV10 search for saddles and their ends in our DFT code, with the learned potential PET-MAD choosing the steps, 3 runs (147 atoms): 8,445 to 15,468 s each on 16 vCPUs (Intel Xeon).", "search for the lowest product with the learned potential PET-MAD and D3(BJ) (147 atoms): 773 s on 16 vCPUs (Intel Xeon).", "rev-vdW-DF2 single point in our DFT code, with a search for lower electronic states, 2 runs (126 to 136 atoms): 188 to 559 s each on 16 vCPUs (AMD EPYC, AMD EPYC 9755).", "RPBE single point in our DFT code, with a search for lower electronic states, 2 runs (126 to 136 atoms): 149 to 301 s each on 16 vCPUs (AMD EPYC, Intel Xeon).", "HSE06-D3(BJ) single point in our DFT code, with a search for lower electronic states (136 atoms): 37 s on one H100.", "rev-vdW-DF2 single point of a molecule in our DFT code, with a search for lower electronic states, 2 runs (11 to 21 atoms): 24 to 35 s each on 8 vCPUs (AMD EPYC, AMD EPYC 9755).", "RPBE single point of a molecule in our DFT code, with a search for lower electronic states, 2 runs (11 to 21 atoms): 11 to 14 s each on 8 vCPUs (AMD EPYC, AMD EPYC 9755).", "HSE06-D3(BJ) single point of a molecule in our DFT code, with a search for lower electronic states (21 atoms): 9 s on one H200.", "HSE06-D3(BJ) single point of a molecule in our DFT code, with a search for lower electronic states (11 atoms): 27 s on 8 vCPUs (AMD EPYC 9755).", "HSE06-D3(BJ) single point in our DFT code, with a search for lower electronic states (126 atoms): 33 s on one H200.", "rev-vdW-DF2 single points on 6 structures in our DFT code, with a search for lower electronic states (147 atoms): 3,690 s on 16 vCPUs (AMD EPYC 9755).", "RPBE single points on 6 structures in our DFT code, with a search for lower electronic states (147 atoms): 2,471 s on 16 vCPUs (Intel Xeon).", "HSE06-D3(BJ) single points on 6 structures in our DFT code, with a search for lower electronic states (147 atoms): 239 s on one H100.", "r²SCAN+rVV10 force constants by finite differences in our DFT code, 7 runs (126 to 147 atoms): 1,056 to 4,580 s each on 16 vCPUs (AMD EPYC, AMD EPYC 9755, Intel Xeon, Intel Xeon 6975P-C).", "r²SCAN+rVV10 force constants by finite differences in our DFT code, 2 runs (11 to 21 atoms): 307 to 360 s each on 8 vCPUs (AMD EPYC, AMD EPYC 9755)."]}